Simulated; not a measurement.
{"formula": "Sr3Al2NbO9", "space_group": "P-3m1", "property": "surface energy and work function", "of": {"face": "(0 1 -1 1)", "terminations": ["Sr3O3, with Al2NbO6 at 1.93 Å beneath it as cut", "Al2NbO6, with Sr3O3 at 1.93 Å beneath it as cut"]}, "method": {"name": "r²SCAN on a slab", "program": "dft", "known_error": "In our r²SCAN tests on four faces of Fe and Ni, work functions were 0.25 to 1.0 eV too low, and Fe's mean surface energy matched measurement; other magnets' are untested."}, "notes": ["The slab was started in the crystal's magnetic order, and no other was tried at the face.", "The surface stress is rough: in our test on one face of a metal, it went from 0.8 to 1.9 N/m with the mesh and the thickness.", "The cut breaks 26.8 Sr–O (2.69 to 2.80 Å), 4.5 Al–O (1.91 Å) and 2.2 Nb–O (1.98 Å) bonds per nm², for the two new faces together.", "The slab's two sides differ, so its energy and stress are their means, and any pair of numbers is in the order of the terminations.", "The slab is bare and stoichiometric. A learned potential (PET-OMat) chose its cut and starting positions, from which r²SCAN relaxed it, with its middle held. A reconstruction may have been missed, and no other thickness was tried.", "The remaining notes are on the crystal's structure and ground state.", "r²SCAN can give a metal moments that are too large, or that the real one lacks, and can choose the wrong order."], "caution": "The crystal's structure or ground state is in some doubt; see the notes after the results.", "values": {"mean_surface_energy_J_per_m2": 1.29, "work_function_eV": [3.94, 6.25], "mean_tensile_surface_stress_averaged_over_directions_N_per_m": 3.1, "outer_atoms_move_out_from_slab_middle_A": [{"O": 0.01, "Sr": -0.17}, {"Al": -0.1, "O": 0.06, "Nb": -0.04}]}, "structure": {"cell": {"a": 5.453, "c": 6.724}, "sites": [["Sr", "1a", 0, 0, 0], ["Sr", "2d", "1/3", "2/3", 0.3239], ["Al", "2d", "1/3", "2/3", 0.8394], ["Nb", "1b", 0, 0, 0.5], ["O", "3e", 0.5, 0, 0], ["O", "6i", 0.1701, 0.8299, 0.671]], "relaxed_in": "r²SCAN", "starting_structure": "a calculated one from the Alexandria database", "slab": {"atoms": 90, "thickness_A": 11.6, "surface_cell": {"a": 5.45, "b": 16.43, "gamma": 90.0}}}, "ground_state": {"method": "r²SCAN", "program": "dft", "energy_above_hull_meV_per_atom": 36, "magnetic_order": "antiferromagnetic", "kind_of_order_is_decided_in_this_method": false}, "notes_on_the_results": {"notes": ["The remaining notes are on the crystal's structure and ground state.", "The magnetic order is undecided, since the lowest states are too close to rank with confidence.", "The ground state's Fermi level lies about 0.3 eV below a gap of about 3.4 eV, with 2 holes between them for every 30 atoms. The crystal's carriers and moments are those of holes in its anions' p bands. A functional without exact exchange spreads such holes too far, and so can a hybrid on the same symmetric structure. A real crystal would probably trap them, on single anions or in bonds between two, and not be a magnetic metal."]}, "run_times": {"this_property": ["The learned potential PET-OMat, first guess at the structure, which DFT may not use (30 atoms): 10 s on 4 vCPUs (AMD EPYC).", "The learned potential PET-OMat, screening and relaxations of candidate slabs, 4 runs: from 2.4 min (at most 96 atoms, 1 face) to 16 min (at most 200 atoms, 7 faces) on 16 vCPUs (AMD EPYC), summing to 27 min.", "r²SCAN relaxation in a fixed cell, 5 runs (spin-polarised, cell with vacuum): from 58 s (30 atoms, 49 k-points, 9 steps) to 26 min (60 atoms, 28 k-points, 21 steps) on 16 vCPUs, summing to 41 min.", "r²SCAN single point, 9 runs (spin-polarised): from 17 s (30 atoms, 100 k-points, cell with vacuum) to 8.0 min (90 atoms, 50 k-points, cell with vacuum) on 16 vCPUs, summing to 32 min.", "Together these used 27 vCPU-hours.", "These runs were for 5 cuts of its faces together."]}}